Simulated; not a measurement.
{"formula": "KCaAlH6", "space_group": "P312", "property": "relaxed structure and formation energy", "method": {"name": "r²SCAN", "program": "dft", "known_error": "On compounds other than oxides and halides in our tests, it missed measured formation enthalpies by 0.06 eV per atom and volumes by 1.6% on average. Its competing phases and elements may have used any of our builds. Put on one zero, their energies agreed within 0.13 meV per atom in nine of ten, but about one magnetic run in fifty ended in another state."}, "notes": ["A learned potential took the relaxation's first steps, and DFT finished it. No distortion of lower symmetry was looked for, except any that an order of spins or orbitals brings, so the crystal may be unstable against one.", "The hull is built from a list of measured and predicted phases of these elements, in the same method. Most of those were relaxed by a learned potential and then loosely by DFT, which in a few left the potential's cell as it was.", "The formation energy leaves out zero-point energy, which matters with so much hydrogen.", "The formation energy is relative to bcc K, fcc Ca, fcc Al and H₂ molecules.", "Our list of phases has no other structure of this formula, so none was compared.", "The gap in r²SCAN is typically 20 to 30% too narrow, by our tests."], "values": {"formation_energy_eV_per_atom": -0.337, "energy_above_hull_meV_per_atom": 70, "cohesive_energy_eV_per_atom": 2.62, "band_gap_eV": 2.87, "gap_is_direct": false, "least_direct_gap_eV": 2.92, "density_g_per_cm3": 1.35, "volume_Å3_per_atom": 15.34, "magnetic_order": "none", "dimensions_of_bonding": 3, "is_polar": false, "nearest_neighbours_Å": {"Al–H": 1.76, "Ca–H": 2.2, "K–H": 2.69}, "neighbours": {"K": "6 H at 2.69 Å [KH₆ octahedron, angles 84 to 105°]", "Ca": "6 H at 2.20 Å", "Al": "6 H at 1.76 Å [AlH₆ octahedron, angles 87 to 94°]", "H": "1 Al at 1.76 Å, 1 Ca at 2.20 Å and 1 K at 2.69 Å"}, "shortest_distances_of_other_pairs_Å": {"Ca–Al": 3.12}, "lowest_mixture_of_other_formulas": [{"formula": "KAlH4", "space_group": "Pnma", "share_of_atoms": 0.667, "formation_energy_eV_per_atom": -0.274, "structure_is_from": "the Materials Project"}, {"formula": "CaH2", "space_group": "Pnma", "share_of_atoms": 0.333, "formation_energy_eV_per_atom": -0.673, "structure_is_from": "the Materials Project"}], "energy_above_that_mixture_meV_per_atom": 70}, "structure": {"cell": {"a": 5.407, "c": 5.453}, "sites": [["K", "1a", 0, 0, 0], ["Ca", "1d", "1/3", "2/3", 0.5], ["Al", "1f", "2/3", "1/3", 0.5], ["H", "6l", 0.4105, 0.0602, 0.6865]], "relaxed_in": "r²SCAN", "before_relaxation": {"source": "a calculated one from the Alexandria database", "space_group": "P312", "cell": {"a": 5.401, "c": 5.325}, "sites": [["K", "1a", 0, 0, 0], ["Ca", "1d", "1/3", "2/3", 0.5], ["Al", "1f", "2/3", "1/3", 0.5], ["H", "6l", 0.4097, 0.0594, 0.6925]]}}, "notes_on_the_results": {"notes": ["Through its 6 H, Ca shares edges with 3 Al. Through its 6 H, Al shares edges with 3 Ca. That count leaves out K.", "No moments survive from a start with parallel spins.", "The band gap is indirect, from a point near k = (0, 0, 0.14) to Γ. At their nearest, the two edges' k-points lie 0.16 Å⁻¹ apart. The least direct gap lies at Γ. Here k is in the reciprocal axes of the conventional cell."]}, "run_times": {"relaxation_and_ground_state": ["The learned potential PET-MAD, first guess at the structure, which DFT may not use (9 atoms): 15 s on 4 vCPUs (Intel Xeon).", "r²SCAN single point, 2 runs (9 atoms): 8 s (7×7×7 k-mesh) and 16 s (81 k-points, spin-polarised) on 4 vCPUs (Intel Xeon).", "r²SCAN relaxation (9 atoms, 81 k-points, 5 steps): 15 s on 4 vCPUs (Intel Xeon).", "r²SCAN single point with band energies, 2 runs (9 atoms, 81 k-points): 6 s (bands at 9 k-points) and 11 s (bands at 66 k-points) on 4 vCPUs (Intel Xeon).", "Together these used 4.7 vCPU-minutes."]}}